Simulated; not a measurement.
{"formula": "Sc3MnB7", "space_group": "Cmcm", "property": "magnetic moments under pressure", "method": {"name": "r²SCAN, from cells of slightly less and more volume with the shape and atoms relaxed, at 0 K", "program": "dft", "known_error": "In our tests of r²SCAN on three strongly magnetic metals, the net moment's fall with pressure was within 12% of the measured one in two of them, but three times too small in YFe₂, and in 29 crystals whose d ln m/d ln V was 1 or more, another meta-GGA found no magnetic order in half, and typically differed by a factor of two in the rest."}, "notes": ["The remaining notes are on the crystal's structure and ground state.", "r²SCAN can give a metal moments that are too large, or that the real one lacks, and can choose the wrong order."], "caution": "The crystal's structure or ground state is in some doubt; see the notes after the results.", "structure": {"cell": {"a": 3.241, "b": 14.868, "c": 8.95}, "sites": [["Sc", "4c", 0, 0.2447, 0.25], ["Sc", "8f", 0, 0.1062, 0.5572], ["Mn", "4c", 0, 0.0514, 0.25], ["B", "4c", 0, 0.4482, 0.25], ["B", "8f", 0, 0.272, 0.533], ["B", "8f", 0, 0.368, 0.6508], ["B", "8f", 0, 0.4824, 0.5946]], "relaxed_in": "r²SCAN", "starting_structure": "a calculated one from the Alexandria database"}, "values": {"log_moment_slope_with_log_volume": 2.72, "hydrostatic_bulk_modulus_GPa": 195}, "ground_state": {"method": "r²SCAN", "program": "dft", "energy_above_hull_meV_per_atom": 8, "magnetic_order": "antiferromagnetic", "kind_of_order_is_decided_in_this_method": false}, "notes_on_the_results": {"notes": ["With 2% less and more volume (steps of 0.02 in ln V), and the shape and atoms relaxed, in the same magnetic order, the pressure changes by +4.05 and −3.73 GPa, which is a bulk modulus of 195 GPa. Each 1% of volume changes a by 0.33%, b by 0.37% and c by 0.29%.", "The integral of the spin density's size, which is 0.18 μB per atom, changes by −5.26% when squeezed and by +5.62% when stretched, so d ln m/d ln V is 2.72.", "The remaining notes are on the crystal's structure and ground state.", "The magnetic order is undecided, since the lowest states are too close to rank with confidence."]}, "run_times": {"this_property": ["r²SCAN relaxation in a fixed cell, 6 runs (22 atoms, 450 k-points, spin-polarised): from 68 s (1 step) to 3.3 min (5 steps) on 16 vCPUs, summing to 12 min."]}}